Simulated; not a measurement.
{"formula": "Ca2SnO4", "space_group": "Imma", "property": "point defect", "of": {"defect": "Cl on O's site", "site": ["O", "8h", 0, 0.0373, 0.2486]}, "method": {"name": "r²SCAN supercell at one k-point, searched from several starting structures in PBEsol, relaxed in VASP, given its energies by single points in our DFT code, corrected for its size, and set against HSE06's band edges", "program": "VASP 6.6.1 for the supercells' structures, with our DFT code for their energies, our DFT code for the band edges and the permittivity, and pydefect 0.10.1 for the correction", "known_error": "Twenty donors' levels were 0.15 eV from measured ones on average, but the seven deeper than 0.1 eV were 0.4 off and the worst 1.4; formation energies were 0.5 eV off for Schottky and Frenkel pairs, nearly all in halides, and a like calculation of neutral oxygen vacancies was 0.8 eV off. All those tests but the oxygen vacancies' had VASP's energies for the supercells, and not our DFT code's. The cells weren't relaxed again in our DFT code, which would usually change the energies only slightly."}, "notes": ["Charges from +1 to −1 were calculated, in a supercell of 70 atoms whose images lie 9.5 Å apart. There, at one mean-value k-point, away from Γ, VASP relaxed twelve defect structures with PBEsol, and then, with r²SCAN, the best at each charge that the defect held. A relaxation stops, often at its first step in the second functional, once it is predicted to gain under 4 meV more in the first or 8 meV in the second, and that gain is counted. One that runs out of steps may have up to 50 meV left. The size correction (after Kumagai and Oba) uses a static permittivity of 8.2 to 10.6 by axis. Of two sites it is on the one that is lowest at a charge of +1, by 0.45 eV in PBEsol. Its other charges were started only there, and on another site its levels may differ.", "The remaining notes are on the crystal's structure and ground state.", "The gap in r²SCAN is typically 20 to 30% too narrow, by our tests."], "caution": "Some of these results are doubtful; see the notes after them.", "values": {"host_band_gap_eV": 3.74, "stable_charges": null, "transition_levels": [{"charges": "+1/0", "above_valence_band_eV": null, "below_conduction_band_eV": null}, {"charges": "0/-1", "above_valence_band_eV": null, "below_conduction_band_eV": null}], "formation_energy_with_fermi_level_at_valence_band_top_eV": {"+1": -1.85, "0": null, "-1": 5.14}, "formation_energy_with_fermi_level_in_mid_gap_eV": 0.02, "growth_for_these_energies": {"favours_the_defect": "most", "chemical_potentials_from_elements_at_0_K_eV": {"Cl": -2.45, "O": -3.03}, "in_equilibrium_with": ["the phases into which the crystal would decompose, in its place", "elemental Sn", "solid CaO from the Materials Project", "solid CaSnO₃ from the Materials Project", "solid Ca₄OCl₆ from the Materials Project"]}, "unpaired_electrons": {"+1": 0, "0": 1, "-1": 0}}, "structure": {"cell": {"a": 6.474, "b": 6.645, "c": 9.523}, "sites": [["Ca", "4a", 0, 0, 0], ["Ca", "4e", 0, 0.25, 0.6114], ["Sn", "4c", 0.25, 0.25, 0.25], ["O", "8h", 0, 0.0373, 0.2486], ["O", "8i", 0.24, 0.25, 0.0364]], "relaxed_in": "r²SCAN", "starting_structure": "a guess, made by putting other elements into another crystal's structure, and relaxing or resizing it with learned potentials"}, "ground_state": {"method": "r²SCAN", "program": "our DFT code", "energy_above_hull_meV_per_atom": 77, "magnetic_order": "none"}, "notes_on_the_results": {"notes": ["Aligned by the mean electrostatic potential, HSE06's valence-band top lies 0.78 eV below r²SCAN's, and its conduction-band bottom 0.26 eV above r²SCAN's, whose gap is 2.69 eV with the supercell's settings. These values leave out spin–orbit coupling, which hardly changes the ground state's gap. Unless it is said below, a deep level stays put while those edges move, so its depth changes by that edge's shift.", "The formation energies and levels are from single points in our DFT code with r²SCAN, at the same k-point, on the structures that VASP relaxed: the perfect cell's and the defect's at charges of +1, 0 and −1, and also as the trapped electron distorts it. The elements' energies are our DFT code's too, as the chemical potentials are. The structures, the spins, the orbitals that decide which states count and the relaxation that follows a capture are VASP's. So are r²SCAN's own gap and band edges above.", "The charges' crossing (+1/−1) lies 3.49 eV above the valence-band top.", "At a charge of +1, it has 2 Ca at 2.71 to 2.77 Å, 2 Sn at 2.74 to 2.79 Å and 3 O at 3.22 to 3.31 Å, where O had 2 Sn at 2.15 Å, 2 Ca at 2.33 to 2.38 Å and 3 O at 2.91 to 3.00 Å, and lies 0.6 Å off the site, and one Ca atom has moved 1.0 Å away from the defect's site. At a charge of −1, it has 3 Ca at 2.70 to 3.10 Å, 2 Sn at 2.95 to 3.27 Å and 4 O at 3.02 to 3.20 Å, where O had 2 Sn at 2.15 Å, 2 Ca at 2.33 to 2.38 Å and 1 O at 3.24 Å, and lies 1.1 Å off the site, and one O atom has moved 1.3 Å away from the defect's site. At a charge of 0 the defect has the localised electron. 39% of its orbital is on one Sn, with 41% in all on four O and 6% on one Cl nearby. The Sn's 5 bonds to O, of 2.00 to 2.14 Å, lengthen by between 0.04 and 0.24 Å, and its bond to Cl, of 2.74 Å, lengthens by 0.40 Å.", "These energies put the crystal 51 meV per atom above its competing phases of other formulas, so it is taken as level with them, which narrows the chemical potentials' range or fixes them.", "The following capture's numbers are only for information, and aren't settled, since the energy of one of its two charges isn't. At a charge of 0 the defect can capture a hole from the valence-band top, which frees 3.35 eV. The atoms then move, by 3.7 amu^½ Å in mass-weighted distance, and give 1.45 eV to phonons, so the emission peaks at 1.91 eV. Of that relaxation, 0.34 eV is the correction for the cell's size, mostly for the ions' polarisation beyond it. The motion and its forces are only those within the cell. By the forces that set off that motion, the phonons' mean energy is 50 meV, and so the Huang–Rhys factor is 29. That makes the band 0.63 eV wide at half its height in the cold, and 0.73 eV at 300 K. The two states' parabolas cross 0.63 eV up, which is the classical barrier to capture without light. Any error in HSE06's gap passes into these energies.", "At a charge of 0 the electron is loosely trapped. In our tests such ones came out up to 1.1 eV deeper than in HSE06, so that charge's energy and levels aren't settled.", "These numbers aren't settled, and are only for information. The charges that came out stable are +1, 0 and −1. With the Fermi level at the valence-band top, the formation energy came out at 1.51 eV at a charge of 0. A localised carrier's energy is from an orbital of the distorted cell without it, and moves with its band edge from r²SCAN to HSE06. Counted from the valence-band top, the runs put the level (+1/0) at 3.35 eV and the level (0/−1) at 3.63 eV.", "Cl₂ and O₂ are taken as no richer than at 1000 K and 1 bar, and all else is at 0 K. With the Fermi level less than 1.85 eV above the valence-band top its energy is below zero, so it would form until it had pushed the Fermi level back. No growth is in equilibrium with so unstable a crystal. Its own atoms' chemical potentials are on average 0.05 eV higher than those that are used, and one element's may be many times that, which would shift the formation energies, but not the levels. The supercell's shape and volume were held, and the strain around this Cl reaches its images, so the formation energies may be too high or too low.", "Only the nearest neighbours are listed, so longer bonds may be left out. HSE06 often makes so wide a gap too narrow, by a few tenths of an eV or, in the widest, by over 2 eV, so levels may lie further from one edge or both than is given, and one just inside the true gap may be missed. The edges' error also passes into the formation energies of charged states, and of those with a shallow or localised carrier.", "The remaining notes are on the crystal's structure and ground state.", "The crystal lies 77 meV per atom above another structure of this formula, a measured one (COD 1529022) in space group Pbam."]}, "run_times": {"this_property": ["Our DFT code, r²SCAN single point (14 atoms, 48 k-points): 10 s on 4 vCPUs (AMD EPYC).", "Our DFT code, HSE06 single point with band energies (14 atoms, 48 k-points, bands at 2 k-points): 51 s on 16 vCPUs (AMD EPYC).", "Our DFT code, r²SCAN single point with band energies (14 atoms, 5×5×5 k-mesh, bands at 4 k-points): 15 s on 4 vCPUs (AMD EPYC).", "Our DFT code, r²SCAN DFPT Γ-point phonons, permittivity and Born charges with their ground state (14 atoms, 48 k-points, further k-points of its own for the field's response): 21 s on 16 vCPUs (AMD EPYC).", "pydefect, finite-size charge corrections, 16 runs: 2 to 4 s each on 4 vCPUs (AMD EPYC), summing to 38 s.", "Our DFT code, r²SCAN single point, 5 runs (70 atoms, 1 k-point): from 41 s (charged cell) to 1.8 min (spin-polarised) on 4 vCPUs (Intel Xeon), summing to 4.9 min.", "Our DFT code, r²SCAN single point with band energies (14 atoms, 5×5×5 k-mesh, bands at 15 k-points): 23 s on 4 vCPUs (Intel Xeon).", "Its runs, timed or not, include those on the perfect crystal, and any on an element, but not those behind its hull of competing phases."]}}